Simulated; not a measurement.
{"formula": "Mn6CoIr", "space_group": "Amm2", "property": "magnetic moments under pressure", "method": {"name": "r²SCAN, from cells of slightly less and more volume with the shape and atoms relaxed, at 0 K", "program": "dft", "known_error": "In our tests of r²SCAN on three strongly magnetic metals, the net moment's fall with pressure was within 12% of the measured one in two of them, but three times too small in YFe₂, and in 29 crystals whose d ln m/d ln V was 1 or more, another meta-GGA found no magnetic order in half, and typically differed by a factor of two in the rest."}, "notes": ["r²SCAN can give V, Cr or Mn moments that are too large, or that the real metal lacks, and may then make it far too soft. In one test, on ten metals in which a third or more of the atoms were of those elements and had at least 1 μB, three bulk moduli were 24 to 43% below the measured ones, and the rest within 18%.", "The values leave out spin–orbit coupling.", "The remaining notes are on the crystal's structure and ground state.", "r²SCAN puts the magnetic metals Cr, Fe and Co too low in energy beside many of their compounds, so one that has been made can seem unstable, most of all where that element is among its competing phases.", "r²SCAN can give a metal moments that are too large, or that the real one lacks, and can choose the wrong order.", "r²SCAN's large moments on Mn made several metals' volumes over 5% too large in our tests."], "caution": "The crystal's structure or ground state is in some doubt; see the notes after the results.", "structure": {"cell": {"a": 4.354, "b": 5.634, "c": 8.869}, "sites": [["Mn", "2a", 0, 0, 0], ["Mn", "2b", 0.5, 0, 0.3161], ["Mn", "4d", 0, 0.2411, 0.2645], ["Mn", "4e", 0.5, 0.2493, 0.5538], ["Co", "2a", 0, 0, 0.5257], ["Ir", "2b", 0.5, 0, 0.7992]], "relaxed_in": "r²SCAN", "starting_structure": "a calculated one from the Open Quantum Materials Database"}, "values": {"log_moment_slope_with_log_volume": 0.7, "hydrostatic_bulk_modulus_GPa": 119}, "ground_state": {"method": "r²SCAN", "program": "dft", "energy_above_hull_meV_per_atom": 46, "magnetic_order": "ferrimagnetic", "kind_of_order_is_decided_in_this_method": false}, "notes_on_the_results": {"notes": ["With 2% less and more volume (steps of 0.02 in ln V), and the shape and atoms relaxed, in the same magnetic order, the pressure changes by +2.51 and −2.26 GPa, which is a bulk modulus of 119 GPa. Each 1% of volume changes a by 0.32%, b by 0.39% and c by 0.28%.", "The integral of the spin density's size, which is 3.12 μB per atom, changes by −1.41% when squeezed and by +1.38% when stretched, so d ln m/d ln V is 0.70. The net moment changes by −0.063 and +0.072 μB per formula unit.", "The remaining notes are on the crystal's structure and ground state.", "The crystal's relaxation began in space group P-6m2 with 8 atoms in the primitive cell, and didn't keep that symmetry.", "The magnetic order is undecided, since the runs disagree on how the lowest states rank.", "A non-collinear magnetic order, of which none was calculated, is likely to be lower."]}, "run_times": {"this_property": ["r²SCAN relaxation in a fixed cell, 8 runs (8 atoms, 768 k-points, spin-polarised): from 24 s (2 steps) to 60 s (4 steps) on 16 vCPUs (Intel Xeon), summing to 5.7 min."]}}